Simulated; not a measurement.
{"formula": "NaLi2IrCl8", "space_group": "P-1", "property": "magnetic ground state among collinear orders", "method": {"name": "r²SCAN+rVV10", "program": "The DFT code, and the DFT code for spin–orbit coupling, in r²SCAN's locally collinear form", "known_error": "On insulators without a U in our tests, it told rightly whether a magnet has a net moment or is an antiferromagnet in 124 of 135, missed measured ordered moments by 0.4 μB on average, and gave an order to 9 of 22 that really have none. Its competing phases and elements may have used any of our builds. Put on one zero, their energies agreed within 0.13 meV per atom in nine of ten, but about one magnetic run in fifty ended in another state."}, "notes": ["The moments are spins alone, and a site's is that within a sphere whose radius is about 0.4 of its atom's shortest bond. That holds only a third to three quarters of a 4d or 5d ion's spin.", "A label such as Cl1 counts that element's sites, in the structure's order.", "The values with spin–orbit coupling rest on a further run, with no atom moved and the spins started along c. All the others leave it out.", "Without a U, the gap in r²SCAN+rVV10 of a compound with moments on an open d shell can be several times too narrow.", "The magnetic orders were compared without spin–orbit coupling, which is strong on Ir, and can change which is lowest."], "caution": "Some of these results are doubtful; see the notes after them.", "structure": {"cell": {"a": 6.072, "b": 6.123, "c": 7.891, "alpha": 68.97, "beta": 90.52, "gamma": 80.33}, "sites": [["Na", "1a", 0, 0, 0], ["Li", "2i", 0.4621, 0.3214, 0.1822], ["Ir", "1b", 0, 0, 0.5], ["Cl", "2i", 0.0656, 0.2747, 0.2194], ["Cl", "2i", 0.1399, 0.216, 0.6436], ["Cl", "2i", 0.3539, 0.7781, 0.5188], ["Cl", "2i", 0.405, 0.7329, 0.0751]], "relaxed_in": "r²SCAN+rVV10", "starting_structure": "a calculated one from the Alexandria database"}, "values": {"magnetic_order": "antiferromagnetic", "kind_of_order_is_decided_in_this_method": true, "net_moment_μB_per_formula_unit": 0.0, "site_moments_μB": {"Ir": [0.77, -0.77], "Cl1": [0.04, -0.04], "Cl2": [0.14, -0.14], "Cl3": [0.04, -0.04], "Cl4": [0.03, -0.03]}, "with_spin_orbit": {"sizes_of_spin_moments_μB": {"Ir": 0.46}}, "without_it_on_the_same_k_points": {"sizes_of_spin_moments_μB": {"Ir": 0.78}}, "list_of_orders": [{"order": "the ground state's order (spins opposed in all of the Ir–Ir pairs at 6.07 Å, all at 6.12 Å and none at 7.89 Å)", "energy_meV_per_magnetic_atom": -14.0}, {"order": "spins opposed in all of the Ir–Ir pairs at 6.07 Å, all at 6.12 Å and all at 7.89 Å", "energy_meV_per_magnetic_atom": -12.8}, {"order": "spins opposed in none of the Ir–Ir pairs at 6.07 Å, all at 6.12 Å and all at 7.89 Å", "energy_meV_per_magnetic_atom": -10.4}, {"order": "spins opposed in none of the Ir–Ir pairs at 6.07 Å, all at 6.12 Å and none at 7.89 Å", "energy_meV_per_magnetic_atom": -8.4}, {"order": "parallel spins", "energy_meV_per_magnetic_atom": 0}]}, "ground_state": {"method": "r²SCAN+rVV10", "program": "The DFT code, and the DFT code for spin–orbit coupling, in r²SCAN's locally collinear form", "energy_above_hull_meV_per_atom": 81}, "notes_on_the_results": {"notes": ["By their coarse meshes of k-points, the list's energies can be several meV off.", "Spins are opposed in all of the Ir–Ir pairs at 6.07 Å and in all at 6.12 Å. The spins form alternating (110) layers, 4.5 Å apart. With its spins parallel, the net moment is 2.00 μB per formula unit, which counts the spin outside the spheres too.", "This is the lowest state found from 13 collinear starts. The list's distances and energies, per Ir, are from rougher runs with fewer k-points, on the structure relaxed from parallel spins. With the full k-points, and relaxed only where that promised a gain, this state lies 14.1 meV per Ir below parallel spins. Relaxing this order promised next to no gain, so its structure is the one to which the parallel start relaxed. The list leaves out further states, from −0.8 up.", "By the formula's charges, its Ir has four 5d electrons, and in an octahedron spin–orbit coupling usually leaves such an ion with no moment (J = 0). So the real crystal may well have no moments on Ir, and no order of them. In our tests K₂OsBr₆ and Ba₂YIrO₆ kept their moments even with the coupling, though both are really non-magnetic (Warzanowski et al., doi:10.1103/PhysRevB.108.125120, 2023; and Hammerath et al., arXiv:1707.06027, 2017).", "The two runs' gaps are 0.13 eV with the coupling and 0.12 eV without it. The gap with the coupling is given as it stands, so its difference from the ground state's own gap includes the change of PAW data. The run with the coupling was started afresh, and also from larger moments. The starts ended within 0.1 meV per atom of each other, and the first is given. The spins' common axis was held where it started, and another may be lower in energy.", "With spin–orbit coupling, Ir's spin density can point many ways within each atom, and r²SCAN has no unique form for that. The run with it takes the locally collinear form, which follows the spin's direction at each point. The gap and Ir's spin can depend strongly on that choice, and on the code. The projected form, which is the DFT code's default and takes only the spin along one axis, tends to give narrower gaps, and the multicollinear form wider ones. None is known to be the most accurate.", "The integral of the spin density's size, whatever its direction, is 1.22 μB per formula unit with the coupling and 1.80 without it."]}}